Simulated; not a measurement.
{"formula": "YCu2Ge2", "space_group": "I4/mmm", "property": "surface energy and work function", "of": {"face": "(1 0 1)", "termination": "half a plane of Y, with Cu at 0.94 Å beneath it as cut"}, "method": {"name": "r²SCAN on a slab", "program": "dft", "known_error": "In our r²SCAN tests, work functions were 0.2 eV too low on average and up to 0.7 (37 faces of 16 crystals), and five elements' mean surface energies within 21% of measurement; compounds' are untested."}, "notes": ["The surface stress is rough: in our test on one face of a metal, it went from 0.8 to 1.9 N/m with the mesh and the thickness.", "The cut leaves half of one plane on each side, and a face that ends in a whole plane can have very different values.", "The cut breaks 18.0 Y–Cu (3.26 Å), 18.0 Y–Ge (3.10 Å), 9.0 Cu–Cu (2.85 Å) and 9.0 Cu–Ge (2.42 Å) bonds per nm², for the two new faces together.", "The slab is bare and stoichiometric. A learned potential (PET-OMat) chose its cut and starting positions, from which r²SCAN relaxed it. A reconstruction may have been missed, and no other thickness was tried."], "structure": {"cell": {"a": 4.033, "c": 10.257}, "sites": [["Y", "2a", 0, 0, 0], ["Cu", "4d", 0, 0.5, 0.25], ["Ge", "4e", 0, 0, 0.3805]], "relaxed_in": "r²SCAN", "starting_structure": "a calculated one from the Materials Project", "slab": {"atoms": 40, "thickness_A": 15.0, "surface_cell": {"a": 4.03, "b": 11.02, "gamma": 90.0}}}, "values": {"surface_energy_J_per_m2": 1.41, "work_function_eV": 3.25, "tensile_surface_stress_averaged_over_directions_N_per_m": 0.7, "outer_atoms_move_out_from_slab_middle_A": {"Y": -0.38}}, "ground_state": {"method": "r²SCAN", "program": "dft", "energy_above_hull_meV_per_atom": 0, "magnetic_order": "none"}, "notes_on_the_results": {"notes": ["Another cut of this face gives 1.49 J/m², as the mean of its two sides."]}, "run_times": {"this_property": ["The learned potential PET-OMat, first guess at the structure, which DFT may not use (5 atoms): 7 s on 4 vCPUs (Intel Xeon).", "The learned potential PET-OMat, screening and relaxations of candidate slabs, 3 runs (at most 112 atoms): from 41 s (1 face) to 2.8 min (13 faces) on 16 vCPUs (AMD EPYC), summing to 4.1 min.", "r²SCAN relaxation in a fixed cell, 5 runs (cell with vacuum): from 13 s (15 atoms, 81 k-points, 4 steps) to 98 s (40 atoms, 36 k-points, 5 steps) on 16 vCPUs (AMD EPYC), summing to 4.1 min.", "r²SCAN single point, 6 runs: from 31 s (10 atoms, 1,260 k-points) to 1.9 min (30 atoms, 98 k-points, cell with vacuum) on 16 vCPUs (AMD EPYC), summing to 6.0 min.", "r²SCAN single point, 4 runs: from 48 s (5 atoms, 2,548 k-points) to 63 s (5 atoms, 3,528 k-points) on 4 vCPUs (AMD EPYC), summing to 3.6 min.", "Together these used 4.0 vCPU-hours.", "These runs were for 5 cuts of its faces together."]}}